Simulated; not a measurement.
{"formula": "Ti11O14", "space_group": "P-1", "property": "magnetic ground state among collinear orders", "method": {"name": "r²SCAN+U (U = 1.4 eV on Ti)", "program": "dft", "known_error": "On oxides and halides with a U in our tests, it told rightly whether a magnet has a net moment or is an antiferromagnet in 158 of 184, missed measured ordered moments by 0.3 μB on average, and gave an order to 10 of 11 that really have none. Its competing phases and elements may have used any of our builds. Put on one zero, their energies agreed within 0.13 meV per atom in nine of ten, but about one magnetic run in fifty ended in another state."}, "notes": ["The moments are spins alone, and a site's is that within a sphere whose radius is about 0.4 of its atom's shortest bond.", "A label such as Ti1 counts that element's sites, in the structure's order.", "A U can give moments to a compound with one d electron that really has none, as it does the metal SrVO₃, and VO₂, whose ions really pair.", "With a U, an order of the d orbitals can distort a crystal far more than it really does."], "caution": "Some of these results are doubtful; see the notes after them.", "structure": {"cell": {"a": 5.144, "b": 5.173, "c": 10.763, "alpha": 85.24, "beta": 77, "gamma": 70.31}, "sites": [["Ti", "1a", 0, 0, 0], ["Ti", "2i", 0.0715, 0.4933, 0.8516], ["Ti", "2i", 0.2014, 0.5098, 0.5824], ["Ti", "2i", 0.2657, 0.0027, 0.4309], ["Ti", "2i", 0.3749, 0.4924, 0.2697], ["Ti", "2i", 0.4378, 0.0041, 0.1363], ["O", "2i", 0.0465, 0.7339, 0.4247], ["O", "2i", 0.1168, 0.2398, 0.2858], ["O", "2i", 0.1786, 0.7467, 0.1399], ["O", "2i", 0.2352, 0.2533, 0.0024], ["O", "2i", 0.3005, 0.753, 0.8628], ["O", "2i", 0.4055, 0.2369, 0.7183], ["O", "2i", 0.4847, 0.74, 0.5607]], "relaxed_in": "r²SCAN+U (U = 1.4 eV on Ti)", "starting_structure": "a calculated one from the Materials Project"}, "values": {"magnetic_order": "antiferromagnetic", "kind_of_order_is_decided_in_this_method": true, "net_moment_μB_per_formula_unit": 0.0, "site_moments_μB": {"Ti1": [0.59, -0.59], "Ti4": [0.77, -0.77], "Ti6": [0.83, -0.83], "Ti2": [0.72, -0.72], "Ti3": [0.86, -0.86], "Ti5": [0.87, -0.87]}, "list_of_orders": [{"order": "the ground state's order (spins opposed in all of the Ti2–Ti3 pairs at 2.77 Å, all of the Ti5–Ti6 pairs at 2.91 Å, none of the Ti3–Ti4 pairs at 2.96 Å, all of the Ti4–Ti4 pairs at 2.97 Å, none of the Ti3–Ti4 pairs at 2.99 Å, half at 3.03 Å, all of the Ti1–Ti5 pairs at 4.07 Å, all at 4.12 Å and all of the Ti2–Ti4 pairs at 4.14 Å)", "energy_meV_per_magnetic_atom": -3.7}, {"order": "spins opposed in all of the Ti2–Ti3 pairs at 2.77 Å, all of the Ti5–Ti6 pairs at 2.91 Å, none of the Ti3–Ti4 pairs at 2.96 Å, none of the Ti4–Ti4 pairs at 2.97 Å, none of the Ti3–Ti4 pairs at 2.99 Å, none at 3.03 Å, all of the Ti1–Ti5 pairs at 4.07 Å, all at 4.12 Å and all of the Ti2–Ti4 pairs at 4.14 Å", "energy_meV_per_magnetic_atom": 0}, {"order": "spins opposed in all of the Ti2–Ti3 pairs at 2.77 Å, all of the Ti5–Ti6 pairs at 2.91 Å, none of the Ti3–Ti4 pairs at 2.96 Å, none of the Ti4–Ti4 pairs at 2.97 Å, all of the Ti3–Ti4 pairs at 2.99 Å, half at 3.03 Å, all of the Ti1–Ti5 pairs at 4.07 Å, all at 4.12 Å and half of the Ti2–Ti4 pairs at 4.14 Å", "energy_meV_per_magnetic_atom": 6.1}, {"order": "spins opposed in none of the Ti2–Ti3 pairs at 2.77 Å, all of the Ti5–Ti6 pairs at 2.91 Å, all of the Ti3–Ti4 pairs at 2.96 Å, none of the Ti4–Ti4 pairs at 2.97 Å, all of the Ti3–Ti4 pairs at 2.99 Å, all at 3.03 Å, all of the Ti1–Ti5 pairs at 4.07 Å, all at 4.12 Å and all of the Ti2–Ti4 pairs at 4.14 Å", "energy_meV_per_magnetic_atom": 40}]}, "ground_state": {"method": "r²SCAN+U", "program": "dft", "energy_above_hull_meV_per_atom": 43}, "notes_on_the_results": {"notes": ["By their coarse meshes of k-points, the list's energies can be several meV off.", "The crystal's relaxation began in space group C2/m with 25 atoms in the primitive cell, and didn't keep that symmetry.", "The lowest calculated mixture of competing phases rests on the fitted energy of Ti, with which that metal's compounds are usually off by 0.1 eV for each of its atoms, and seldom by over 0.3. Alloys and other metal-rich compounds of Ti are left out in r²SCAN+U, and one of them might lower the mixture.", "Spins are opposed in all of the Ti4–Ti4 pairs at 2.81 Å and in all of the Ti2–Ti3 pairs at 2.82 Å. The pairs that O bridges at over 140° are Ti–O–Ti at 4.09 to 4.35 Å (167 to 178°), 4/7 opposed.", "This is the lowest state found from 61 collinear starts. The list's distances and energies, per Ti, are from rougher runs with fewer k-points, on the structure relaxed from parallel spins. With the two compared states relaxed and with the full k-points, this state lies 21 meV per Ti below the state that parallel spins led to. Some spins of a parallel start turned over by themselves, so there is no relaxed parallel state to compare with. The list leaves out further states, from +7.0 up. In the list, the state at +40 is a metal.", "This order ends lower than in the list, after a relaxation that shifts atoms by up to 0.13 Å.", "The electrons with a U may settle in several states, and this is the lowest that a search found in this cell. The orbitals with a U have less symmetry than the starting structure, and the atoms were free to follow. A run that starts from free atoms' orbitals, with high parallel spins, ends instead in a metal. That lies 2 meV per atom above the lowest state that a search of the orbitals finds, with both on a starting guess that a learned potential had relaxed and DFT hadn't."]}}